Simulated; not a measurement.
{"material": "amorphous SiO₂/largely crystalline HfO₂ with an oxide layer of 75% Ce and 25% Nb", "family": "dipole layers between amorphous silica and largely crystalline hafnia", "design": {"dopant": "Nb", "codopant": "Ce", "share": 75}, "added_cations_1e14_per_cm2": {"Ce": 5.44, "Nb": 1.81}, "method": "Learned potentials made this structure. NEP89 quenched the two films, and PET-MAD relaxed them, and then, with every mass set to 25 u, melted the middle of the stack at 5000 K, held it at 3200 K for 4.5 ps, cooled it to 1400 K in 9 ps and then to 100 K, and relaxed it. r²SCAN at 500 eV (PAW, Γ point, dipole correction) then relaxed it for up to 12 steps, towards 0.12 eV/Å. Atoms tagged 0 stayed where the potentials put them, and those tagged 2 moved as one body. The undoped stacks' and crystalline oxides' values were calculated beforehand in the DFT code, with the same PAW files. A threshold shift is the vacuum step of a blank, which is the same stack with a layer of HfO₂, less this stack's.", "check_against_measurements": "This method missed its check: for six elements, differences between mean shifts were 0.32 V off, where 0.25 was allowed and predicting no change gives 0.44. That supports a large change's direction, and not its size. The other quantities are unchecked. No measured shift was compared for Ce. No measured shift was compared for Nb.", "limits": "There is no silicon channel, gate metal or fixed charge, and the layer was put at the interface by hand. The potentials have no explicit long-range electrostatics. PET-MAD's energies favour large dipoles more than r²SCAN's do, so it probably exaggerates differences between layers. The slab's free faces can set its gap. The melt's height is fixed by an assumed volume for each oxide, which the added thickness mostly repeats.", "note": "This is one small glass. Its step scatters from glass to glass by 0.6 to 1.2 V, depending on the layer, so only the mean of many is a prediction. A state's shares are as the DFT code divides it among the atoms, and another division would give other shares.", "zero_of_the_shifts": "The blank only adds HfO₂ to HfO₂, which should shift nothing, yet its vacuum step lies 0.26 ± 0.05 V from that of the stack with no layer, for an unknown cause. So the zero of these shifts is unsure by about that much, and those from the blank were mostly more negative than the measured ones.", "threshold_shift_of_all_cells_V": {"mean": -0.548, "standard_error": 0.058, "cells": 121, "mean_from_the_stack_with_no_layer": -0.285}, "r2SCAN": {"vacuum_step_hafnia_less_silica_eV": -1.046, "slab_gap_eV": 1.467, "highest_filled_state_shares": {"O": 0.95, "Si": 0.0, "Hf": 0.04, "Nb": 0.0, "Ce": 0.01}, "lowest_empty_state_shares": {"O": 0.04, "Si": 0.0, "Hf": 0.0, "Nb": 0.0, "Ce": 0.96}, "threshold_shift_V": -0.599, "largest_force_left_eV_per_angstrom": 0.144, "dopants": {"Ce": {"effective_coordination_number": 4.94, "oxygen_bond_angstrom": 2.223, "share_of_its_oxygens_on_Si": 0.29, "share_of_its_oxygens_on_Hf": 0.61}, "Nb": {"effective_coordination_number": 4.42, "oxygen_bond_angstrom": 1.897, "share_of_its_oxygens_on_Si": 0.1, "share_of_its_oxygens_on_Hf": 0.5}}, "Si_O_Si_bridges": 42, "oxygens_on_one_Si": 12, "O_O_bonds": 0}, "structure_from_the_learned_potentials": {"cell_angstrom": [10.5, 10.5, 30.0], "elements": "O O O O O O Si Si Si O O O Si O Si Si Si Si O O O O O Si O O O Si O O Si O O O Si O O O Si O O Si O O O O O Si Si O Si O O O O O Si O O Si O Si O Si Si Si O O Si O O O O Hf Hf O Hf Hf O O Hf O O O Hf O O O O O O O Hf O Hf O O O O O Hf Hf O O O Hf Hf Hf O Hf O Hf O O O Hf O Hf O O O O O Hf O O O O O Hf O O Hf O Hf O O O Hf O O Hf Hf O Nb O O Ce O Ce Ce Nb O O O O O O O O Ce O O Ce Ce O O O O", "tags": "1100110000001101000110000111010110110110110000010000101110000101010101111222211212222121212221212122212221121111211212122121111222121111111122121111111111111111111111111", "positions_angstrom": [[0.312, 4.684, 12.559], [0.864, 9.406, 15.05], [2.245, 6.961, 6.141], [9.739, 0.756, 5.355], [0.507, 1.185, 11.228], [6.59, 9.81, 10.549], [4.377, 3.445, 6.923], [8.325, 4.834, 6.703], [2.793, 5.748, 7.07], [3.972, 4.904, 6.29], [1.731, 2.239, 8.993], [9.006, 8.667, 5.682], [6.442, 9.13, 12.03], [7.262, 10.198, 12.951], [6.05, 4.673, 8.931], [7.114, 1.294, 13.404], [5.438, 9.182, 6.759], [8.047, 7.608, 6.48], [8.058, 1.578, 7.126], [2.149, 3.102, 11.373], [3.787, 7.972, 10.529], [2.16, 9.079, 7.892], [0.265, 2.458, 6.931], [9.608, 6.411, 8.714], [4.755, 3.789, 8.483], [6.841, 3.994, 10.167], [6.957, 7.677, 12.42], [0.73, 10.094, 11.464], [3.973, 8.956, 6.084], [8.425, 4.689, 12.201], [6.451, 1.424, 7.003], [6.975, 2.366, 12.212], [3.282, 5.455, 10.836], [10.213, 9.863, 7.562], [9.791, 4.779, 11.302], [10.222, 3.503, 10.338], [1.187, 9.284, 5.484], [5.538, 6.102, 9.547], [3.354, 4.082, 11.718], [9.506, 5.06, 7.816], [9.588, 6.042, 10.286], [4.462, 4.088, 17.435], [5.422, 9.258, 8.402], [1.712, 4.614, 7.541], [3.032, 2.526, 6.809], [6.487, 8.022, 6.353], [5.645, 2.652, 6.291], [3.991, 6.517, 9.849], [9.346, 2.083, 6.265], [3.34, 6.514, 8.382], [2.411, 8.58, 6.356], [6.914, 4.845, 7.55], [4.828, 9.32, 12.489], [8.411, 7.38, 8.088], [0.555, 9.424, 10.013], [3.709, 9.414, 18.777], [1.013, 2.506, 10.44], [0.404, 7.352, 8.485], [8.251, 6.157, 5.766], [1.647, 2.975, 7.564], [6.047, 0.08, 6.2], [3.693, 9.404, 11.275], [5.942, 1.275, 8.536], [6.219, 3.711, 11.676], [10.173, 9.781, 5.941], [5.562, 10.459, 9.449], [8.738, 3.546, 5.782], [4.157, 0.1, 10.264], [0.667, 8.96, 8.506], [4.686, 3.244, 11.364], [2.275, 9.766, 11.932], [5.958, 4.923, 12.744], [0.229, 6.776, 17.113], [2.133, 4.5, 23.113], [9.13, 4.494, 23.119], [0.381, 0.358, 22.821], [0.387, 7.083, 24.214], [6.701, 5.557, 19.704], [5.798, 1.296, 14.334], [7.384, 5.609, 22.834], [7.509, 0.311, 17.233], [7.384, 0.36, 22.828], [5.636, 5.94, 24.645], [0.366, 3.08, 22.63], [3.883, 1.83, 24.214], [8.997, 4.202, 21.004], [2.131, 0.69, 24.631], [5.676, 9.545, 21.038], [5.63, 3.128, 24.599], [9.451, 10.429, 16.488], [2.142, 8.383, 24.577], [3.9, 8.332, 22.626], [0.378, 1.832, 24.213], [7.345, 3.779, 18.868], [3.891, 7.085, 24.214], [7.521, 0.383, 19.237], [9.137, 8.38, 24.591], [2.729, 6.926, 20.399], [2.137, 5.943, 24.637], [2.125, 3.13, 24.58], [5.637, 9.745, 23.11], [0.947, 7.521, 20.758], [9.133, 0.685, 24.639], [3.886, 0.36, 22.819], [5.641, 8.382, 24.589], [7.458, 8.985, 20.279], [7.279, 4.06, 16.701], [5.636, 4.494, 23.122], [7.862, 5.986, 17.649], [3.46, 0.737, 18.183], [10.168, 1.945, 20.002], [3.881, 2.897, 20.567], [5.628, 0.685, 24.637], [7.888, 8.658, 18.187], [5.535, 4.528, 20.947], [7.38, 1.831, 24.221], [1.988, 9.458, 21.008], [9.132, 9.744, 23.112], [0.008, 6.032, 19.831], [9.14, 5.938, 24.643], [3.891, 3.081, 22.633], [2.11, 6.321, 15.172], [3.888, 5.607, 22.829], [9.361, 7.167, 18.497], [5.363, 0.434, 17.224], [4.47, 8.114, 15.779], [4.025, 2.905, 18.446], [9.124, 3.128, 24.597], [7.379, 3.078, 22.636], [2.135, 9.749, 23.106], [5.342, 5.294, 18.094], [0.383, 5.606, 22.828], [4.085, 8.378, 20.368], [0.137, 8.649, 19.306], [0.617, 0.169, 19.99], [9.176, 9.842, 21.017], [6.922, 9.415, 15.746], [5.571, 1.86, 20.589], [7.498, 5.98, 13.587], [8.119, 7.011, 20.21], [0.381, 8.331, 22.628], [7.389, 7.085, 24.221], [0.33, 3.894, 20.15], [7.39, 8.329, 22.631], [1.211, 5.276, 16.681], [8.803, 7.282, 14.491], [2.163, 4.118, 20.976], [4.729, 10.195, 15.2], [10.172, 9.529, 12.503], [9.845, 3.264, 13.948], [6.192, 7.557, 16.955], [0.838, 0.35, 16.121], [5.392, 3.599, 16.206], [6.227, 6.16, 15.254], [5.686, 7.432, 19.498], [3.178, 4.755, 16.732], [0.665, 1.768, 14.986], [0.894, 4.172, 18.227], [0.166, 4.325, 15.592], [2.915, 0.557, 16.218], [3.952, 5.797, 14.677], [8.568, 1.437, 14.08], [7.841, 2.198, 16.811], [7.612, 2.281, 20.441], [9.151, 9.251, 14.36], [8.119, 4.372, 14.875], [1.288, 0.393, 18.111], [3.236, 4.463, 13.28], [2.639, 1.387, 20.053]]}, "structure_after_r2SCAN": {"cell_angstrom": [10.5, 10.5, 30.0], "elements": "O O O O O O Si Si Si O O O Si O Si Si Si Si O O O O O Si O O O Si O O Si O O O Si O O O Si O O Si O O O O O Si Si O Si O O O O O Si O O Si O Si O Si Si Si O O Si O O O O Hf Hf O Hf Hf O O Hf O O O Hf O O O O O O O Hf O Hf O O O O O Hf Hf O O O Hf Hf Hf O Hf O Hf O O O Hf O Hf O O O O O Hf O O O O O Hf O O Hf O Hf O O O Hf O O Hf Hf O Nb O O Ce O Ce Ce Nb O O O O O O O O Ce O O Ce Ce O O O O", "tags": "1100110000001101000110000111010110110110110000010000101110000101010101111222211212222121212221212122212221121111211212122121111222121111111122121111111111111111111111111", "positions_angstrom": [[0.643, 4.971, 12.489], [1.284, 9.941, 14.986], [2.245, 6.961, 6.141], [9.739, 0.756, 5.355], [0.636, 1.175, 11.229], [6.702, 9.958, 10.528], [4.377, 3.445, 6.923], [8.325, 4.834, 6.703], [2.793, 5.748, 7.07], [3.972, 4.904, 6.29], [1.731, 2.239, 8.993], [9.006, 8.667, 5.682], [6.604, 9.335, 12.032], [7.344, 10.438, 12.991], [6.05, 4.673, 8.931], [7.496, 1.564, 13.324], [5.438, 9.182, 6.759], [8.047, 7.608, 6.48], [8.058, 1.578, 7.126], [2.319, 3.05, 11.436], [3.86, 7.946, 10.584], [2.16, 9.079, 7.892], [0.265, 2.458, 6.931], [9.608, 6.411, 8.714], [4.755, 3.789, 8.483], [6.936, 4.088, 10.139], [7.185, 7.887, 12.35], [0.833, 10.087, 11.451], [3.973, 8.956, 6.084], [8.733, 4.845, 12.324], [6.451, 1.424, 7.003], [7.275, 2.54, 12.075], [3.337, 5.435, 10.838], [10.213, 9.863, 7.562], [10.02, 4.902, 11.326], [10.393, 3.56, 10.455], [1.187, 9.284, 5.484], [5.55, 6.11, 9.53], [3.466, 4.11, 11.79], [9.506, 5.06, 7.816], [9.642, 6.081, 10.283], [5.015, 4.759, 17.332], [5.422, 9.258, 8.402], [1.712, 4.614, 7.541], [3.032, 2.526, 6.809], [6.487, 8.022, 6.353], [5.645, 2.652, 6.291], [4.013, 6.514, 9.839], [9.346, 2.083, 6.265], [3.34, 6.514, 8.382], [2.411, 8.58, 6.356], [6.914, 4.845, 7.55], [4.975, 9.377, 12.463], [8.411, 7.38, 8.088], [0.575, 9.412, 10.02], [4.23, 10.178, 18.782], [1.146, 2.512, 10.491], [0.404, 7.352, 8.485], [8.251, 6.157, 5.766], [1.647, 2.975, 7.564], [6.047, 0.08, 6.2], [3.797, 9.402, 11.29], [5.942, 1.275, 8.536], [6.383, 3.838, 11.666], [10.173, 9.781, 5.941], [5.599, 10.468, 9.436], [8.738, 3.546, 5.782], [4.204, 0.094, 10.262], [0.667, 8.96, 8.506], [4.85, 3.326, 11.477], [2.362, 9.724, 11.922], [6.226, 5.121, 12.679], [0.775, 7.373, 17.05], [2.734, 5.255, 23.083], [9.731, 5.248, 23.089], [0.982, 1.113, 22.791], [0.988, 7.838, 24.184], [7.194, 6.292, 19.625], [6.308, 1.863, 14.365], [7.986, 6.364, 22.804], [8.031, 0.899, 17.286], [7.986, 1.114, 22.798], [6.237, 6.694, 24.615], [0.967, 3.835, 22.6], [4.484, 2.585, 24.184], [9.613, 4.886, 20.98], [2.732, 1.445, 24.601], [6.266, 10.269, 21.007], [6.231, 3.883, 24.568], [9.965, 10.937, 16.506], [2.743, 9.138, 24.547], [4.502, 9.087, 22.596], [0.979, 2.586, 24.183], [7.865, 4.426, 18.9], [4.492, 7.84, 24.183], [8.068, 1.023, 19.258], [9.738, 9.135, 24.561], [3.326, 7.654, 20.37], [2.738, 6.698, 24.607], [2.726, 3.885, 24.55], [6.238, 10.5, 23.079], [1.548, 8.196, 20.754], [9.734, 1.44, 24.609], [4.487, 1.114, 22.789], [6.242, 9.136, 24.559], [8.012, 9.634, 20.249], [7.862, 4.528, 16.824], [6.237, 5.249, 23.092], [8.459, 6.576, 17.604], [3.947, 1.474, 18.189], [10.73, 2.64, 19.979], [4.465, 3.649, 20.543], [6.229, 1.44, 24.607], [8.456, 9.285, 18.118], [6.076, 5.294, 20.905], [7.982, 2.586, 24.191], [2.55, 10.173, 20.977], [9.733, 10.499, 23.082], [0.621, 6.703, 19.805], [9.741, 6.693, 24.613], [4.492, 3.836, 22.602], [2.527, 6.924, 15.002], [4.49, 6.362, 22.799], [9.953, 7.806, 18.491], [5.896, 1.144, 17.242], [5.117, 8.74, 15.801], [4.492, 3.685, 18.433], [9.725, 3.883, 24.567], [7.98, 3.833, 22.606], [2.736, 10.504, 23.076], [5.91, 5.99, 17.938], [0.984, 6.361, 22.798], [4.668, 9.118, 20.338], [0.696, 9.29, 19.288], [1.124, 0.827, 20.002], [9.762, 10.553, 20.976], [7.455, 10.091, 15.75], [6.162, 2.613, 20.588], [7.738, 6.267, 13.532], [8.681, 7.65, 20.158], [0.982, 9.086, 22.598], [7.99, 7.84, 24.19], [0.937, 4.567, 20.159], [7.992, 9.084, 22.601], [1.753, 5.859, 16.625], [8.633, 7.809, 14.754], [2.76, 4.867, 20.958], [5.231, 10.812, 15.297], [10.282, 9.546, 12.527], [10.208, 3.704, 14.067], [6.949, 8.012, 16.581], [1.345, 0.849, 16.131], [6.032, 3.993, 16.342], [6.342, 6.485, 15.009], [6.239, 8.142, 19.49], [3.767, 5.373, 16.494], [1.073, 2.293, 15.057], [1.528, 4.835, 18.198], [0.66, 4.904, 15.574], [3.39, 1.145, 16.215], [4.23, 6.276, 14.293], [9.0, 1.65, 13.898], [8.605, 2.746, 16.816], [8.227, 2.952, 20.478], [9.527, 9.715, 14.496], [8.568, 4.926, 14.933], [1.779, 1.058, 18.108], [3.427, 4.573, 13.333], [3.197, 2.133, 20.037]]}, "run_times": ["melt and quench of 2 cells with the learned potential PET-MAD, 64 runs (169 atoms): 2,095 to 5,695 s each on 4 vCPUs (AMD EPYC, Intel Xeon).", "r²SCAN relaxation, 127 runs (169 atoms): 546 to 6,864 s each on 16 vCPUs (AMD EPYC, Intel Xeon).", "HSE06 single point, 4 runs (169 atoms): 672 to 1,962 s each on 16 vCPUs (AMD EPYC, Intel Xeon).", "r²SCAN relaxation, with no result as it passed its time limit: 21,604 s on 16 vCPUs (Intel Xeon)."]}